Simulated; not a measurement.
{"formula": "YMgScSe4", "space_group": "Imma", "property": "electric field gradients and quadrupole couplings", "method": {"name": "r²SCAN+rVV10", "program": "dft", "known_error": "In our tests on 74 crystals, 83 quadrupole couplings of various elements lay typically 10% from the measured ones, and within 25% four times in five, though small ones can be far off."}, "notes": ["The gradients are for atoms at rest. Vzz is the tensor's principal value of largest size. A coupling is the size of eQVzz/h, for the isotope's tabulated quadrupole moment Q (Stone, IAEA, INDC(NDS)-0833, 2021). A site's number counts its element's sites in the structure's order.", "The remaining notes are on the crystal's structure and ground state.", "The gap in r²SCAN+rVV10 is typically 20 to 30% too narrow, by our tests."], "caution": "Some of these results are doubtful; see the notes after them.", "structure": {"cell": {"a": 7.972, "b": 8.092, "c": 11.37}, "sites": [["Y", "4a", 0, 0, 0], ["Mg", "4e", 0, 0.25, 0.6267], ["Sc", "4c", 0.25, 0.25, 0.25], ["Se", "8h", 0, 0.0191, 0.2497], ["Se", "8i", 0.2468, 0.25, 0.0117]], "relaxed_in": "r²SCAN+rVV10", "starting_structure": "a calculated one from the Alexandria database"}, "values": {"sites": {"Y": {"Vzz_1e21_V_per_m2": 0.92, "asymmetry": 0.51}, "Mg": {"Vzz_1e21_V_per_m2": 0.167, "asymmetry": 0.59, "isotope": "25Mg", "quadrupole_coupling_size_MHz": 0.804, "highest_NQR_line_MHz": 0.228}, "Sc": {"Vzz_1e21_V_per_m2": -0.71, "asymmetry": 0.84, "Vzz_axis": "at 29° to its shortest bond (to Se)", "isotope": "45Sc", "quadrupole_coupling_size_MHz": 3.76, "highest_NQR_line_MHz": 0.745}, "Se1": {"Vzz_1e21_V_per_m2": 6.03, "asymmetry": 0.81}, "Se2": {"Vzz_1e21_V_per_m2": 6.14, "asymmetry": 0.53}}}, "ground_state": {"method": "r²SCAN+rVV10", "program": "dft", "energy_above_hull_meV_per_atom": 13, "magnetic_order": "none"}, "notes_on_the_results": {"notes": ["Where the asymmetry is near 1, Vzz's sign and axis say little."]}, "run_times": {"this_property": ["r²SCAN+rVV10 single point with electric field gradients (14 atoms, 5×5×5 k-mesh): 12 s on 16 vCPUs (AMD EPYC)."]}}